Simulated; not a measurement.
{"formula": "C2H4O2", "space_group": "Pna2_1", "property": "electric field gradients and quadrupole couplings", "method": {"name": "r²SCAN+rVV10", "program": "dft", "known_error": "In our tests on 74 crystals, 83 quadrupole couplings of various elements lay typically 10% from the measured ones, and within 25% four times in five, though small ones can be far off."}, "notes": ["The gradients are for atoms at rest. Vzz is the tensor's principal value of largest size. A coupling is the size of eQVzz/h, for the isotope's tabulated quadrupole moment Q (Stone, IAEA, INDC(NDS)-0833, 2021). A site's number counts its element's sites in the structure's order.", "Our tests had no ²H. Where water or a CH₃, NH₃ or NH₄ group turns, a measured coupling is an average, and can be far smaller.", "The remaining notes are on the crystal's structure and ground state.", "In a crystal of molecules, the gap in r²SCAN+rVV10 was typically 35 to 45% narrower than by G₀W₀ in our tests."], "structure": {"cell": {"a": 13.144, "b": 3.784, "c": 5.61}, "sites": [["C", "4a", 0.0899, 0.1118, 0], ["C", "4a", 0.164, 0.1929, 0.1932], ["H", "4a", 0.0279, -0.0458, 0.0742], ["H", "4a", 0.0562, 0.3556, 0.9333], ["H", "4a", 0.1271, -0.0332, 0.8574], ["H", "4a", 0.1809, 0.4456, 0.4869], ["O", "4a", 0.1263, 0.3891, 0.3654], ["O", "4a", 0.2475, 0.5874, 0.6992]], "relaxed_in": "r²SCAN+rVV10", "starting_structure": "a measured one from the Crystallography Open Database"}, "values": {"sites": {"C1": {"Vzz_1e21_V_per_m2": 1.12, "asymmetry": 0.62}, "C2": {"Vzz_1e21_V_per_m2": 4.23, "asymmetry": 0.77}, "H1": {"Vzz_1e21_V_per_m2": 2.79, "asymmetry": 0.03, "isotope": "2H", "quadrupole_coupling_size_MHz": 0.193, "highest_NQR_line_MHz": 0.146}, "H2": {"Vzz_1e21_V_per_m2": 2.8, "asymmetry": 0.05, "isotope": "2H", "quadrupole_coupling_size_MHz": 0.193, "highest_NQR_line_MHz": 0.147}, "H3": {"Vzz_1e21_V_per_m2": 2.76, "asymmetry": 0.04, "isotope": "2H", "quadrupole_coupling_size_MHz": 0.191, "highest_NQR_line_MHz": 0.145}, "H4": {"Vzz_1e21_V_per_m2": 2.3, "asymmetry": 0.14, "isotope": "2H", "quadrupole_coupling_size_MHz": 0.159, "highest_NQR_line_MHz": 0.125}, "O1": {"Vzz_1e21_V_per_m2": 12.2, "asymmetry": 0.16, "Vzz_axis": "at 46° to the line to its nearest atom, an H", "isotope": "17O", "quadrupole_coupling_size_MHz": 7.57, "highest_NQR_line_MHz": 2.26}, "O2": {"Vzz_1e21_V_per_m2": -13.7, "asymmetry": 0.31, "Vzz_axis": "at 86° to its shortest bond (to C)", "isotope": "17O", "quadrupole_coupling_size_MHz": 8.46, "highest_NQR_line_MHz": 2.49}}}, "ground_state": {"method": "r²SCAN+rVV10", "program": "dft", "energy_above_hull_meV_per_atom": 109, "magnetic_order": "none"}, "notes_on_the_results": {"notes": ["By Löwdin's projections, O1's p orbital along the axis of Vzz holds 1.37 electrons, and the two across it 1.73 each on average; O2's p orbital along the axis of Vzz holds 1.81 electrons, and the two across it 1.49 each on average. These counts move charge from anions to cations, so they compare only between sites with like neighbours, and to about 0.03 electron. In our tests such counts followed large changes of a gradient, but not always those of about 10%.", "The remaining notes are on the crystal's structure and ground state.", "Its volume ends 6% smaller than in the measured structure from which it began. The calculation leaves out thermal and zero-point expansion."]}, "run_times": {"this_property": ["r²SCAN+rVV10 single point with electric field gradients (32 atoms, 140 k-points): 9 s on 16 vCPUs (AMD EPYC).", "r²SCAN+rVV10 single point (32 atoms, 140 k-points): 14 s on 16 vCPUs (AMD EPYC).", "Together these used 6.1 vCPU-minutes."]}}